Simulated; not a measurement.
{"formula": "La3Ni3Al", "space_group": "Cmcm", "property": "optical response and colour of a metal", "method": {"name": "r²SCAN", "program": "dft", "known_error": "In our tests on 21 metals, its reflectance near 633 nm missed the measured one by 4 percentage points in the median, but by 19 to 28 in copper, TiN and AuAl₂, and in an earlier test by 38 in VN."}, "notes": ["The spectrum is that of independent particles, without local fields or spin–orbit coupling. The free electrons' damping isn't calculated, but taken as 0.1 eV. The transitions between bands are smeared by 0.1 eV, and their lifetimes, which would smooth peaks and dips, are left out.", "A reflectance is a flat surface's at normal incidence, and the colour is that of its mirror reflection in daylight. They and ε are means over polarisations. The film is free-standing and has that mean ε, and the sunlight is AM1.5G. The sphere is far smaller than the wavelength, and a value for a range is a mean over photon energy.", "r²SCAN misplaces the f levels of La, so the transitions from or to them are unreliable.", "The lowest plasmon is taken as the first energy at which ε₁ rises through zero with an ε₂ under 2, or under 5 if that zero is sharp. The strongest peak of energy loss can lie far higher. Over 8 eV ε₁ often grazes zero, so the plasmon can be many eV wide, and another zero could have counted. Its energy hasn't been tested against measurement."], "structure": {"cell": {"a": 4.085, "b": 10.708, "c": 13.759}, "sites": [["La", "4c", 0, -0.0001, 0.25], ["La", "8f", 0, 0.2772, 0.1055], ["Ni", "4c", 0, 0.6895, 0.25], ["Ni", "8f", 0, 0.4334, 0.5842], ["Al", "4a", 0, 0, 0]], "relaxed_in": "r²SCAN", "starting_structure": "a calculated one from the Alexandria database"}, "values": {"unscreened_plasma_energy_of_free_electrons_eV": 2.84, "least_unscreened_plasma_energy_over_polarisations_eV": 2.5, "polarisation_of_plasmon_and_onset": "along a", "lowest_plasmon_eV": 11.95, "interband_onset_eV": null, "reflectance_percent": {"450 nm": 58, "550 nm": 58, "633 nm": 60, "650 nm": 60}, "permittivity_at_633_nm": {"ε1": -5.0, "ε2": 22}, "interband_ε2": {"0.5 eV": 97, "0.75 eV": 68, "1 eV": 49, "1.25 eV": 33, "1.5 eV": 25, "2 eV": 21, "3 eV": 13, "5 eV": 5.1}, "plasmonic_quality_−ε1/ε2_at_633_nm": 0.23, "colour_CIELAB": {"L*": 81, "a*": 1, "b*": 1, "C*": 1}, "sunlight_absorbed_by_an_opaque_piece_percent": 37, "daylight_through_a_10_nm_film_percent": 22, "width_of_hyperbolic_range_eV": 0.0, "absorption_of_a_small_sphere_in_water_um2_per_um3": {"400 to 700 nm": 16, "700 to 1350 nm": 4.7}, "mean_interband_ε2_from_800_to_2500_nm": 50}, "ground_state": {"method": "r²SCAN", "program": "dft", "energy_above_hull_meV_per_atom": 14, "magnetic_order": "none"}, "notes_on_the_results": {"notes": ["The free electrons' plasma energy is 2.84 eV (3.3 along a, 2.5 along b and 2.7 along c). The plasmon is given for light polarised along a, where the crystal conducts best. With the transitions between bands, the lowest plasmon lies at 11.95 eV, where that polarisation's ε₁ rises through zero and ε₂, with the free electrons' part, is 0.73.", "For light polarised along a, the ε₂ of the transitions between bands is already over 1 at 0.3 eV, the lowest energy that is looked at, so no onset is given. A clear window, in which it stays under 1 just above the plasmon, is looked for only where the plasmon lies under 5 eV.", "At 633 nm, depending on the polarisation, it reflects 61% along a, 56% along b and 62% along c, a contrast of 6 points.", "The absorption of a small sphere of it in water has no strong, clear peak between 0.5 and 5 eV, but rises to 103 μm² per μm³ by 5 eV. The sphere's plasmon needs ε₁ near −3.5 and a small ε₂.", "From 0.83 eV to 0.89 eV, ε₁ is negative for one polarisation and positive for another. But to count as hyperbolic it has to be larger in size than ε₂ in both, and no such range is 0.05 eV wide. Within that stretch it comes nearest at 0.88 eV, where ε is −35 + 63i along a, −11 + 49i along b and 0.46 + 58i along c."]}, "run_times": {"this_property": ["r²SCAN single point with independent-particle optics (14 atoms, 192 k-points, 280 bands, k·p interpolation between the k-points): 6.0 min on 4 vCPUs (AMD EPYC)."]}}